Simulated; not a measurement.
{"formula": "Zr3CNS", "space_group": "P-3m1", "property": "band gap", "method": {"name": "HSE06, without phonons or spin–orbit coupling", "program": "dft", "known_error": "In our tests HSE06 closed several narrow gaps, of up to 0.3 eV, and an optical one of 0.75 eV. A zero can also be false where the real crystal has a lower symmetry."}, "notes": ["The calculation keeps the crystal's symmetry, so it could miss a gap that needs orbitals or charges to order, or atoms to pair."], "structure": {"cell": {"a": 3.359, "c": 17.547}, "sites": [["Zr", "1a", 0, 0, 0], ["Zr", "1b", 0, 0, 0.5], ["Zr", "2d", "1/3", "2/3", 0.1442], ["Zr", "2d", "1/3", "2/3", 0.3537], ["C", "2d", "1/3", "2/3", 0.58], ["N", "2d", "1/3", "2/3", 0.9277], ["S", "2c", 0, 0, 0.2466]], "relaxed_in": "r²SCAN", "starting_structure": "a calculated one from the Open Quantum Materials Database"}, "values": {"band_gap_eV": 0.0}, "ground_state": {"method": "r²SCAN", "program": "dft", "energy_above_hull_meV_per_atom": 89, "band_gap_eV": 0.0, "magnetic_order": "none"}, "run_times": {"this_property": ["HSE06 single point with band energies (12 atoms, 144 k-points, bands at 11 k-points): 97 s on 16 vCPUs (Intel Xeon)."]}}